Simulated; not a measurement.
{"formula": "BaNiN3", "space_group": "C2/m", "property": "electric field gradients and quadrupole couplings", "method": {"name": "r²SCAN", "program": "our DFT code", "known_error": "In our tests on 74 crystals, 83 quadrupole couplings of various elements lay typically 10% from the measured ones, and within 25% four times in five, though small ones can be far off."}, "notes": ["The gradients are for atoms at rest. Vzz is the tensor's principal value of largest size. A coupling is the size of eQVzz/h, for the isotope's tabulated quadrupole moment Q (Stone, IAEA, INDC(NDS)-0833, 2021). A site's number counts its element's sites in the structure's order.", "The gradient at Ni is less sure than the known error says. In our repeats of gradients over 0.3 × 10²¹ V/m² that passed our other checks, our DFT code's and VASP's sizes differed by over a quarter at 17 of 48 sites of Ni and 12 of 44 of Ir, against 4% of all others."], "caution": "Some of these results are doubtful; see the notes after them.", "values": {"sites": {"Ba": {"Vzz_1e21_V_per_m2": -6.69, "asymmetry": 0.19, "isotope": "137Ba", "quadrupole_coupling_size_MHz": 38.2, "highest_NQR_line_MHz": 19.2}, "Ni": {"Vzz_1e21_V_per_m2": 6.76, "asymmetry": 0.46, "isotope": "61Ni", "quadrupole_coupling_size_MHz": 26.5, "highest_NQR_line_MHz": 13.7}, "N1": {"Vzz_1e21_V_per_m2": 4.03, "asymmetry": 0.83, "Vzz_axis": "along b", "isotope": "14N", "quadrupole_coupling_size_MHz": 1.99, "highest_NQR_line_MHz": 1.91}, "N2": {"Vzz_1e21_V_per_m2": 5.13, "asymmetry": 0.61, "Vzz_axis": "at 46° to its shortest bond (to Ni)", "isotope": "14N", "quadrupole_coupling_size_MHz": 2.54, "highest_NQR_line_MHz": 2.29}, "N3": {"Vzz_1e21_V_per_m2": -5.35, "asymmetry": 0.47, "Vzz_axis": "towards a neighbouring N", "isotope": "14N", "quadrupole_coupling_size_MHz": 2.64, "highest_NQR_line_MHz": 2.29}}}, "structure": {"cell": {"a": 11.519, "b": 4.411, "c": 7.71, "beta": 101.69}, "sites": [["Ba", "4i", 0.1726, 0, 0.2976], ["Ni", "4i", 0.4647, 0, 0.3572], ["N", "4i", 0.3549, 0, 0.9935], ["N", "4i", 0.3755, 0, 0.5303], ["N", "4i", 0.4014, 0, 0.1404]], "relaxed_in": "r²SCAN", "starting_structure": "a calculated one from the Alexandria database"}, "ground_state": {"method": "r²SCAN", "program": "our DFT code", "energy_above_hull_meV_per_atom": 55, "magnetic_order": "none"}, "notes_on_the_results": {"notes": ["By Löwdin's projections, N1's p orbital along the axis of Vzz holds 1.12 electrons, and the two across it 1.25 each on average; N2's p orbital along the axis of Vzz holds 1.26 electrons, and the two across it 1.50 each on average; N3's p orbital along the axis of Vzz holds 1.30 electrons, and the two across it 1.20 each on average. These counts move charge from anions to cations, so they compare only between sites with like neighbours, and to about 0.03 electron. In our tests such counts followed large changes of a gradient, but not always those of about 10%.", "Where the asymmetry is near 1, Vzz's sign and axis say little.", "The remaining notes are on the crystal's structure and ground state.", "At its size, the gap in r²SCAN is typically 20 to 40% too narrow, by our tests, and can be under half the real one."]}, "run_times": {"this_property": ["Our DFT code, r²SCAN single point with electric field gradients (10 atoms, 200 k-points): 15 s on 4 vCPUs (AMD EPYC).", "Our DFT code, r²SCAN single point (10 atoms, 200 k-points): 21 s on 4 vCPUs (AMD EPYC).", "Together these used 2.4 vCPU-minutes."]}}